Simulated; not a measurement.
{"formula": "Cs3La2Br9", "space_group": "R-3c", "property": "electric field gradients and quadrupole couplings", "method": {"name": "r²SCAN+rVV10", "program": "dft", "known_error": "In our tests on 74 crystals, 83 quadrupole couplings of various elements lay typically 10% from the measured ones, and within 25% four times in five, though small ones can be far off."}, "notes": ["The gradients are for atoms at rest. Vzz is the tensor's principal value of largest size. A coupling is the size of eQVzz/h, for the isotope's tabulated quadrupole moment Q (Stone, IAEA, INDC(NDS)-0833, 2021). A site's number counts its element's sites in the structure's order.", "The remaining notes are on the crystal's structure and ground state.", "The gap of a halide in r²SCAN+rVV10 is typically 25 to 35% too narrow, by our tests."], "caution": "Some of these results are doubtful; see the notes after them.", "values": {"sites": {"Cs": {"Vzz_1e21_V_per_m2": -3.3, "asymmetry": 0.32, "isotope": "133Cs", "quadrupole_coupling_size_MHz": 0.273, "highest_NQR_line_MHz": 0.058}, "La": {"Vzz_1e21_V_per_m2": 5.99, "asymmetry": 0.0, "isotope": "139La", "quadrupole_coupling_size_MHz": 29.8, "highest_NQR_line_MHz": 6.39}, "Br1": {"Vzz_1e21_V_per_m2": -6.8, "asymmetry": 0.03, "Vzz_axis": "at 87° to its shortest bond (to La)", "isotope": "79Br", "quadrupole_coupling_size_MHz": 50.7, "highest_NQR_line_MHz": 25.4}, "Br2": {"Vzz_1e21_V_per_m2": 3.26, "asymmetry": 0.92, "Vzz_axis": "at 14° to its shortest bond (to La)", "isotope": "79Br", "quadrupole_coupling_size_MHz": 24.3, "highest_NQR_line_MHz": 13.8}}}, "structure": {"cell": {"a": 13.968, "c": 19.096}, "sites": [["Cs", "18e", 0.3319, 0, 0.25], ["La", "12c", 0, 0, 0.1418], ["Br", "18e", 0.8408, 0, 0.25], ["Br", "36f", 0.013, 0.1919, 0.4193]], "relaxed_in": "r²SCAN+rVV10", "starting_structure": "a calculated one from the Alexandria database"}, "ground_state": {"method": "r²SCAN+rVV10", "program": "dft", "energy_above_hull_meV_per_atom": 44, "magnetic_order": "none"}, "notes_on_the_results": {"notes": ["By Löwdin's projections, Br1's p orbital along the axis of Vzz holds 1.84 electrons, and the two across it 1.77 each on average; Br2's p orbital along the axis of Vzz holds 1.75 electrons, and the two across it 1.82 each on average. These counts move charge from anions to cations, so they compare only between sites with like neighbours, and to about 0.03 electron. In our tests an imbalance of under 0.2 electron followed the gradient poorly.", "Where the asymmetry is near 1, Vzz's sign and axis say little."]}, "run_times": {"this_property": ["r²SCAN+rVV10 single point with electric field gradients (28 atoms, 50 k-points): 25 s on 16 vCPUs (Intel Xeon).", "r²SCAN+rVV10 single point (28 atoms, 50 k-points): 29 s on 16 vCPUs (Intel Xeon).", "Together these used 14 vCPU-minutes."]}}